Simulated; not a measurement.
{"formula": "SmMnO3", "space_group": "Pnma", "property": "Bader charges", "method": {"name": "r²SCAN+U (U = 1.7 eV on Mn), with Bader's analysis of the density", "program": "our DFT code", "known_error": "In our tests on ten compounds of lanthanides with 4f in the core, our DFT code's charge on the lanthanide was 0.03 to 0.08 e higher than VASP's, and no other element's differed by more."}, "notes": ["A Bader charge is not an oxidation state: in a salt it's usually smaller, and in an alloy it also counts how the atoms share the space.", "Our own script averages the atoms' charges, and gives any maximum of the density on a bond between two like atoms of a non-metal or metalloid to those atoms.", "The remaining notes are on the crystal's structure and ground state.", "Sm is calculated as trivalent, with its 4f electrons held in the core, so their moment and levels are left out. Its PAW file is pslibrary's, regenerated with an added f projector that was set by agreement with VASP.", "Sm's empty 4f level may really lie below the conduction band, and narrow the gap.", "In our tests on oxides, the gap in r²SCAN with a U missed measured ones by 0.5 eV on average, and was about as often too wide as too narrow.", "r²SCAN+U can choose the wrong magnetic order, or give one to a crystal that really has none."], "values": {"mean_charges_e": {"Sm": 2.2, "Mn": 1.79, "O": -1.33}, "mean_basin_volumes_Å3": {"Sm": 14.7, "Mn": 7.7, "O": 12.2}}, "structure": {"cell": {"a": 5.867, "b": 7.503, "c": 5.365}, "sites": [["Sm", "4c", 0.0781, 0.25, 0.4833], ["Mn", "4a", 0, 0, 0], ["O", "4c", 0.4709, 0.25, 0.6004], ["O", "8d", 0.1785, 0.5492, 0.7087]], "relaxed_in": "r²SCAN+U (U = 1.7 eV on Mn)", "starting_structure": "a measured one from the Crystallography Open Database"}, "ground_state": {"method": "r²SCAN+U", "program": "our DFT code", "energy_above_hull_meV_per_atom": 0, "magnetic_order_without_4f_moments": "ferromagnetic"}, "notes_on_the_results": {"notes": ["The remaining notes are on the crystal's structure and ground state.", "The gap depends on the magnetic order: on the k-points of the final runs in r²SCAN+U, an order with opposed spins at +4.5 meV per Mn has a gap about 1.0 eV wider than the given order's."]}, "run_times": {"this_property": ["Our DFT code, r²SCAN+U single point with Bader charges (20 atoms, 192 k-points, spin-polarised): 26 s on 16 vCPUs (AMD EPYC)."]}}